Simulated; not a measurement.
{"formula": "GeSi", "space_group": "F-43m", "property": "core-level shift in X-ray photoemission", "of": {"line": "Si 2p", "reference": "silicon, in space group 227"}, "method": {"name": "r²SCAN without spin–orbit coupling, with a core electron taken out of one atom in a supercell of 32 atoms, and the valence electrons relaxed (ΔSCF). Our own script subtracts the reference crystal's result", "program": "VASP 6.6.1, with our DFT code and pydefect 0.10.1 for a charged supercell's images", "known_error": "In our tests on 31 lines of mostly covalent crystals with a gap and no oxygen or halogen, it missed the measured shifts by 0.3 eV on average, usually too high, and by about 0.9 in diamond, AlN and ZnS, while in ionic oxides most shifts were about 1 eV too high."}, "notes": ["The hole leaves the supercell charged. The screening part includes a correction of +0.18 eV for its periodic images, with the electrons' permittivity of 13.0 that our DFT code gives in r²SCAN.", "Counted from the valence band's top, as the known error's measurements of such crystals are too, a shift tells as much of that top as of the atom's charge. Counted from the Fermi level, as most spectra are, the line would lie higher by up to that top's real distance from the conduction band. The top is r²SCAN's, whose error differs between kinds of state, so a small shift between two crystals with unlike tops may be the functional's.", "The reference is counted from its valence band's top, so the shift is higher than it would be from its Fermi level, by up to its gap. The reference's hole is corrected for its periodic images, and that is subtracted with it.", "A positive shift is a higher binding energy than the reference's. The initial-state part is from the level's depth in the ground state, and the screening part is positive where the hole is screened less well than in the reference. Satellites, vibrations and surfaces are left out.", "The level's depth is from the crystal's own cell, and the screening part from two runs of the supercell with the same settings, with the hole and without. There the hole's atom is a species of its own, and the others may have softer PAW files.", "The reference was calculated at its measured structure."], "values": {"binding_energy_from_the_valence_band_top_eV": 99.21, "binding_energy_shift_eV": 0.42, "initial_state_part_eV": 0.58, "screening_part_eV": -0.15, "counted_from": "the valence band's top", "reference_counted_from": "the valence band's top"}, "structure": {"cell": {"a": 5.545}, "sites": [["Ge", "4a", 0, 0, 0], ["Si", "4c", 0.25, 0.25, 0.25]], "relaxed_in": "r²SCAN", "starting_structure": "a calculated one from the Materials Project"}, "ground_state": {"method": "r²SCAN", "program": "our DFT code", "energy_above_hull_meV_per_atom": 13, "magnetic_order": "none"}, "notes_on_the_results": {"notes": ["The remaining notes are on the crystal's structure and ground state.", "At its size, the gap in r²SCAN is typically 20 to 40% too narrow, by our tests, and can be under half the real one."]}, "run_times": {"this_property": ["Our DFT code, r²SCAN DFPT permittivity and Born charges with their ground state (2 atoms, 9×9×9 k-mesh, 12×12×12 k-mesh for the density and further k-points of its own for the field's response): 17 s on 4 vCPUs (AMD EPYC).", "pydefect, image-charge correction, 2 runs: 2 s each on 4 vCPUs (AMD EPYC).", "Our DFT code, r²SCAN DFPT permittivity and Born charges with their ground state (2 atoms, 9×9×9 k-mesh, further k-points of its own for the field's response): 3 s on 4 vCPUs (AMD EPYC).", "Its runs, timed or not, include those on its reference."]}}